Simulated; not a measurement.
{"formula": "AcMgZn2In", "space_group": "I-4m2", "property": "optical response and colour of a metal", "method": {"name": "r²SCAN", "program": "dft", "known_error": "In our tests on 21 metals, its reflectance near 633 nm missed the measured one by 4 percentage points in the median, but by 19 to 28 in copper, TiN and AuAl₂, and in an earlier test by 38 in VN."}, "notes": ["The spectrum is that of independent particles, without local fields or spin–orbit coupling. The free electrons' damping isn't calculated, but taken as 0.1 eV. The transitions between bands are smeared by 0.1 eV, and their lifetimes, which would smooth peaks and dips, are left out.", "A reflectance is a flat surface's at normal incidence, and the colour is that of its mirror reflection in daylight. They and ε are means over polarisations. The film is free-standing and has that mean ε, and the sunlight is AM1.5G. The sphere is far smaller than the wavelength, and a value for a range is a mean over photon energy.", "The lowest plasmon is taken as the first energy at which ε₁ rises through zero with an ε₂ under 2, or under 5 if that zero is sharp. The strongest peak of energy loss can lie far higher. Over 8 eV ε₁ often grazes zero, so the plasmon can be many eV wide, and another zero could have counted. Its energy hasn't been tested against measurement."], "structure": {"cell": {"a": 4.517, "c": 11.639}, "sites": [["Ac", "2a", 0, 0, 0], ["Mg", "2c", 0, 0.5, 0.25], ["Zn", "4e", 0, 0, 0.3922], ["In", "2d", 0, 0.5, 0.75]], "relaxed_in": "r²SCAN", "starting_structure": "a calculated one from the Alexandria database"}, "values": {"unscreened_plasma_energy_of_free_electrons_eV": 4.54, "polarisation_of_plasmon_and_onset": "none, as they are those of the mean ε", "lowest_plasmon_eV": 11.57, "interband_onset_eV": null, "reflectance_percent": {"450 nm": 55, "550 nm": 55, "633 nm": 54, "650 nm": 54}, "permittivity_at_633_nm": {"ε1": 1.5, "ε2": 22}, "interband_ε2": {"0.5 eV": 46, "0.75 eV": 49, "1 eV": 25, "1.25 eV": 18, "1.5 eV": 22, "2 eV": 22, "3 eV": 18, "5 eV": 4.0}, "colour_CIELAB": {"L*": 79, "a*": 0, "b*": -1, "C*": 1}, "sunlight_absorbed_by_an_opaque_piece_percent": 41, "daylight_through_a_10_nm_film_percent": 21, "width_of_hyperbolic_range_eV": 0.0, "absorption_of_a_small_sphere_in_water_um2_per_um3": {"400 to 700 nm": 13, "700 to 1350 nm": 6.0}, "mean_interband_ε2_from_800_to_2500_nm": 32}, "ground_state": {"method": "r²SCAN", "program": "dft", "energy_above_hull_meV_per_atom": 0, "magnetic_order": "none"}, "notes_on_the_results": {"notes": ["The free electrons' plasma energy is 4.54 eV (4.5 across c and 4.6 along c). The mean ε₁ first rises through zero at 1.27 eV, but with an ε₂ of 19 that is too damped to count as a plasmon. The lowest zero that is sharp, or has little loss, is the plasmon at 11.57 eV.", "Up to 8 eV, the mean ε₂ of the transitions between bands has a local peak of 55 at 0.6 eV. It is already over 1 at 0.3 eV, the lowest energy that is looked at, so no onset is given. A clear window, in which it stays under 1 just above the plasmon, is looked for only where the plasmon lies under 5 eV.", "At 633 nm, by axis, ε is 2.8 + 23i across c and −1.2 + 19i along c.", "The absorption of a small sphere of it in water has no strong, clear peak between 0.5 and 5 eV, but rises to 121 μm² per μm³ by 5 eV. The sphere's plasmon needs ε₁ near −3.5 and a small ε₂.", "From 1.48 eV to 2.10 eV, ε₁ is negative for one polarisation and positive for another, and that is the widest of several such stretches. But to count as hyperbolic it has to be larger in size than ε₂ in both, and no such range is 0.05 eV wide. Within that stretch it comes nearest at 1.80 eV, where ε is 3.4 + 23i across c and −2.0 + 21i along c."]}, "run_times": {"this_property": ["r²SCAN single point with independent-particle optics (5 atoms, 512 k-points, 46 empty bands, k·p interpolation between the k-points): 11 min on 4 vCPUs (Intel Xeon)."]}}